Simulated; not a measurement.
{"formula": "C10H12F6FeN4O6S2", "space_group": "P-1", "property": "orbital make-up of the electronic states", "method": {"name": "r²SCAN+rVV10, with Löwdin's projections of the states", "program": "our DFT code", "known_error": "In our tests on 61 crystals, our DFT code and VASP agreed within 0.05 eV on a centre and 1 point on a share nine times in ten, but another choice of orbitals often changes a share by 10 to 60% of itself, and typically moves a centre by 0.1 eV, or by 0.3 for an early metal's d and 0.7 for a metal's p."}, "notes": ["Our DFT code projects the states on free atoms' orbitals, made orthogonal by Löwdin's method, and our own script averages over energy, so counts and shares are approximate.", "A shell's centre is the mean energy of the middle 80% of its filled states, over all its element's atoms, and its marks are the means around their 10% and 90% points. Its count includes its share of the bonds, so a formally empty shell has one too.", "Energies are from the valence-band top, and states are counted down to −12 eV. A shell may have gaps between its marks, so its centre is a mean and needn't be a level. Weight in a distant band can pull a mark far out, and the centre too.", "The shares of the highest filled and the lowest empty state are means over any states that are degenerate with them. Those within 0.3 eV can differ, since a flatter band nearby can outweigh that state.", "The rest of the states lies in shells that aren't named, such as most elements' outer s, or in no orbital, as between the atoms. Most metals' empty p shells aren't projected on, so their neighbours' counts and shares take in part of that weight.", "The remaining notes are on the crystal's structure and ground state.", "Without a U, the gap in r²SCAN+rVV10 of a compound with moments on an open d shell can be several times too narrow.", "r²SCAN+rVV10 can choose the wrong magnetic order, or give one to a crystal that really has none."], "caution": "Some of these results are doubtful; see the notes after them.", "values": {"filled_shells": {"Fe 3d": {"electrons_per_atom": 6.1, "centre_eV": -3.13, "lower_mark_eV": -6.7, "upper_mark_eV": -0.3}, "C 2p": {"electrons_per_atom": 2.4, "centre_eV": -6.9, "lower_mark_eV": -9.6, "upper_mark_eV": -4.2}, "O 2p": {"electrons_per_atom": 4.8, "centre_eV": -5.15, "lower_mark_eV": -8.8, "upper_mark_eV": -3.1}, "N 2p": {"electrons_per_atom": 3.6, "centre_eV": -5.49, "lower_mark_eV": -7.9, "upper_mark_eV": -4.1}, "H 1s": {"electrons_per_atom": 0.6, "centre_eV": -7.05, "lower_mark_eV": -8.9, "upper_mark_eV": -4.4}, "S 3p": {"electrons_per_atom": 1.2, "centre_eV": -7.96, "lower_mark_eV": -9.9, "upper_mark_eV": -6.0}, "F 2p": {"electrons_per_atom": 4.9, "centre_eV": -7.78, "lower_mark_eV": -11.2, "upper_mark_eV": -6.0}}, "shares_within_0.3_eV_of_the_valence_band_top_percent": {"Fe 3d": 87, "C 2p": 11, "H 1s": 1, "the rest": 1}, "shares_within_0.3_eV_of_the_conduction_band_bottom_percent": {"Fe 3d": 87, "C 2p": 7, "O 2p": 2, "H 1s": 1, "N 2p": 1, "the rest": 2}, "shares_of_the_highest_filled_state_percent": {"Fe 3d": 88, "C 2p": 10, "H 1s": 1, "the rest": 1}, "shares_of_the_lowest_empty_state_percent": {"Fe 3d": 87, "C 2p": 7, "O 2p": 2, "H 1s": 1, "N 2p": 1, "the rest": 2}, "other_spins_edge_below_the_valence_band_top_eV": 1.52, "other_spins_edge_above_the_conduction_band_bottom_eV": 2.09, "top_and_bottom_have_opposite_spins": false}, "structure": {"cell": {"a": 6.412, "b": 8.257, "c": 8.843, "alpha": 87.36, "beta": 86.99, "gamma": 80.93}, "sites": [["Fe", "1a", 0, 0, 0], ["C", "2i", 0.1085, 0.7345, 0.4396], ["C", "2i", 0.1809, 0.3338, 0.9257], ["C", "2i", 0.2191, 0.4853, 0.8515], ["C", "2i", 0.4117, 0.8439, 0.7937], ["C", "2i", 0.4114, 0.2151, 0.3066], ["O", "2i", 0.1446, 0.9274, 0.2031], ["O", "2i", 0.2769, 0.6333, 0.1809], ["O", "2i", 0.467, 0.8065, 0.3256], ["N", "2i", 0.1436, 0.2144, 0.9863], ["N", "2i", 0.2677, 0.8874, 0.8731], ["H", "2i", 0.0715, 0.5485, 0.8064], ["H", "2i", 0.2728, 0.5626, 0.9336], ["H", "2i", 0.2798, 0.1509, 0.2862], ["H", "2i", 0.3378, 0.4592, 0.7596], ["H", "2i", 0.3646, 0.3471, 0.2857], ["H", "2i", 0.4557, 0.1913, 0.4241], ["S", "2i", 0.2701, 0.778, 0.2683], ["F", "2i", 0.0908, 0.2699, 0.5938], ["F", "2i", 0.1085, 0.8468, 0.5434], ["F", "2i", 0.1893, 0.5877, 0.5012]], "relaxed_in": "r²SCAN+rVV10", "starting_structure": "a measured one from the Crystallography Open Database"}, "ground_state": {"method": "r²SCAN+rVV10", "program": "our DFT code", "energy_above_hull_meV_per_atom": 330, "magnetic_order": "ferromagnetic", "kind_of_order_is_decided_in_this_method": false}, "notes_on_the_results": {"notes": ["What a shell has below the lowest energy that is counted, as in the 2s bands of N, O and F, is left out, so its count can be short. That limit may run through a band here, so the marks and centres of F 2p may depend on it.", "The remaining notes are on the crystal's structure and ground state.", "Its volume ends 8% smaller than in the measured structure from which it began. The calculation leaves out thermal and zero-point expansion.", "The magnetic order is undecided, since the lowest states are too close to rank with confidence."]}, "run_times": {"this_property": ["Our DFT code, r²SCAN+rVV10 single point with density of states (41 atoms, 36 k-points, 441-point k-mesh for the density of states, spin-polarised): 3.1 min on 16 vCPUs (AMD EPYC)."]}}